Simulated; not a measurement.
{"formula": "AgZn2InS4", "space_group": "I-42m", "property": "Pockels effect", "method": {"name": "r²SCAN perturbation theory for χ⁽²⁾, the Raman tensors, the Born charges and the vibrations at Γ, in a clamped cell at 0 K and at low optical frequency", "program": "The DFT code, with our own scripts for combining those by Veithen, Gonze and Ghosez's formula", "known_error": "In our tests on ten bulk crystals with gaps over 1.5 eV in r²SCAN, a main entry was typically 16% from the measured one and 0.6 to 1.3 times it, but three or four times off against films of AlN and GaN, and other entries were rougher."}, "notes": ["r is in Voigt's notation, with x, y and z along a, b and c. Symmetry gives the entries that aren't listed, and all change sign in the inverted crystal.", "Each largest value is over all polarisations of the light and directions of the field. The field's sense, which isn't given, is the one that makes r positive, and its parts' signs follow that.", "A field E changes the refractive index n by −n³rE/2.", "The remaining notes are on the crystal's structure and ground state.", "r²SCAN puts Cu's and Ag's filled d levels too high, so such a compound's gap is typically 0.6 to 1.1 eV too narrow, and can close."], "structure": {"cell": {"a": 5.588, "c": 11.236}, "sites": [["Ag", "2a", 0, 0, 0], ["Zn", "4d", 0, 0.5, 0.25], ["In", "2b", 0, 0, 0.5], ["S", "8i", 0.2455, 0.2455, 0.3637]], "relaxed_in": "r²SCAN", "starting_structure": "a calculated one, made by putting other elements into a structure from the Materials Project or the Crystallography Open Database and relaxing it with the learned potential PET-OMat"}, "values": {"largest_r_pm_per_V": 2.89, "largest_n3r_pm_per_V": 42.4, "largest_n3r_over_the_permittivity_along_the_field_pm_per_V": 4.64, "of_the_largest_r": {"light_polarised": "at θ = 52° from z and φ = 45° from x", "field": "at θ = 60° from z and φ = 45° from x", "electrons_part_pm_per_V": 1.67, "ions_part_pm_per_V": 1.22, "clamped_permittivity_along_the_field": 9.13, "vibrations_that_give_most": [{"frequency_cm-1": 246, "part_pm_per_V": 0.79, "kinetic_energy": "71% on S and 18% on Zn"}, {"frequency_cm-1": 242, "part_pm_per_V": 0.39, "kinetic_energy": "68% on S and 28% on Zn"}]}, "r_pm_per_V": {"r41": 2.58, "r63": 2.32}, "electrons_parts_pm_per_V": {"r41": 1.44, "r63": 1.47}, "ions_parts_pm_per_V": {"r41": 1.14, "r63": 0.85}, "refractive_indices_for_light_polarised": {"across c": 2.44, "along c": 2.464}}, "ground_state": {"method": "r²SCAN", "program": "dft", "energy_above_hull_meV_per_atom": 18, "magnetic_order": "none"}, "notes_on_the_results": {"notes": ["The electrons' response keeps r²SCAN's own gap, which is about 1.5 eV on its k-mesh, though a mesh can miss the band edges. The cell is clamped, as above its acoustic resonances, so the part that a piezoelectric strain adds is left out.", "The product n³r is largest for about the same light and field as r.", "The ratio of n³r to the clamped permittivity along the field is largest for about the same light and field as r."]}, "run_times": {"this_property": ["r²SCAN DFPT Raman tensors and χ⁽²⁾ with their ground state (8 atoms, 4×4×4 k-mesh, 8×8×8 k-mesh for the density and further k-points of its own for the field's response): 2.5 min on 16 vCPUs (AMD EPYC).", "r²SCAN DFPT Γ-point phonons, permittivity and Born charges with their ground state (8 atoms, 5×5×5 k-mesh, 7×7×7 k-mesh for the density and further k-points of its own for the field's response): 28 s on 16 vCPUs (AMD EPYC).", "Together these used 47 vCPU-minutes."]}}